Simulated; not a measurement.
{"formula": "YCo2Ga", "space_group": "Pmma", "property": "electric field gradients and quadrupole couplings", "method": {"name": "r²SCAN", "program": "dft", "known_error": "In our tests on 74 crystals, none a known magnet or with a U, 83 quadrupole couplings lay typically 10% from the measured ones, but small ones can be far off, and in four salts with nearly degenerate d orbitals Fe's Mössbauer splittings were mostly 1.6 to 3 times too large."}, "notes": ["The gradients are for atoms at rest. Vzz is the tensor's principal value of largest size. A coupling is the size of eQVzz/h, for the isotope's tabulated quadrupole moment Q (Stone, IAEA, INDC(NDS)-0833, 2021). A site's number counts its element's sites in the structure's order.", "The gradients are those of the magnetic state, whose order, uneven filling of the orbitals or slight distortion can give a site a gradient or an asymmetry that the structure's symmetry forbids. Where it makes a site's atoms differ, the largest is given. An NQR line leaves out the hyperfine field of that order, which would split it.", "The remaining notes are on the crystal's structure and ground state.", "r²SCAN puts the magnetic metals Cr, Fe and Co too low in energy beside many of their compounds, so one that has been made can seem unstable, most of all where that element is among its competing phases.", "r²SCAN can give a metal moments that are too large, or that the real one lacks, and can choose the wrong order."], "caution": "Some of these results are doubtful; see the notes after them.", "values": {"sites": {"Y": {"Vzz_1e21_V_per_m2": 4.49, "asymmetry": 0.58}, "Co1": {"Vzz_1e21_V_per_m2": 5.46, "asymmetry": 0.47, "isotope": "59Co", "quadrupole_coupling_size_MHz": 55.4, "highest_NQR_line_MHz": 11.6}, "Co2": {"Vzz_1e21_V_per_m2": -2.83, "asymmetry": 0.85, "isotope": "59Co", "quadrupole_coupling_size_MHz": 28.8, "highest_NQR_line_MHz": 5.69}, "Ga": {"Vzz_1e21_V_per_m2": 5.0, "asymmetry": 0.49, "Vzz_axis": "along a", "isotope": "69Ga", "quadrupole_coupling_size_MHz": 20.7, "highest_NQR_line_MHz": 10.7}}}, "structure": {"cell": {"a": 4.871, "b": 3.952, "c": 6.854}, "sites": [["Y", "2e", 0.25, 0, 0.3148], ["Co", "2b", 0, 0.5, 0], ["Co", "2e", 0.25, 0, 0.9027], ["Ga", "2f", 0.25, 0.5, 0.6659]], "relaxed_in": "r²SCAN", "starting_structure": "a calculated one from the Alexandria database"}, "ground_state": {"method": "r²SCAN", "program": "dft", "energy_above_hull_meV_per_atom": 38, "magnetic_order": "antiferromagnetic", "kind_of_order_is_decided_in_this_method": false}, "notes_on_the_results": {"notes": ["By Löwdin's projections, Ga's p orbital along the axis of Vzz holds 0.80 electrons, and the two across it 0.90 each on average. These counts move charge from anions to cations, so they compare only between sites with like neighbours, and to about 0.03 electron. In our tests an imbalance of under 0.2 electron followed the gradient poorly.", "At Y, Co1 and Co2, a coarser mesh of k-points may change the gradient by up to a quarter, or by 0.04 × 10²¹ V/m² where it is small.", "Where the asymmetry is near 1, Vzz's sign and axis say little.", "The remaining notes are on the crystal's structure and ground state.", "The magnetic order is undecided, since the lowest states are too close to rank with confidence."]}, "run_times": {"this_property": ["r²SCAN single point with electric field gradients, 2 runs (16 atoms, spin-polarised): 47 s (360 k-points) and 53 s (704 k-points) on 16 vCPUs (AMD EPYC).", "r²SCAN single point (16 atoms, 320 k-points, spin-polarised): 54 s on 16 vCPUs (AMD EPYC).", "Together these used 41 vCPU-minutes."]}}